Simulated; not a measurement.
{"formula": "Na2Co(PO4)F", "space_group": "P6_3/m", "property": "magnetic ground state among collinear orders", "method": {"name": "r²SCAN+U (U = 2.3 eV on Co)", "program": "dft", "known_error": "On oxides and halides with a U in our tests, it told rightly whether a magnet has a net moment or is an antiferromagnet in 158 of 184, missed measured ordered moments by 0.3 μB on average, and gave an order to 10 of 11 that really have none. Its competing phases and elements may have used any of our builds. Put on one zero, their energies agreed within 0.13 meV per atom in nine of ten, but about one magnetic run in fifty ended in another state."}, "notes": ["The moments are spins alone, and a site's is that within a sphere whose radius is about 0.4 of its atom's shortest bond.", "The measured crystal that matches it was made under high pressure, and may be only metastable at normal pressure.", "In our tests on oxides, the gap in r²SCAN with a U missed measured ones by 0.5 eV on average, and was about as often too wide as too narrow."], "caution": "Some of these results are doubtful; see the notes after them.", "values": {"magnetic_order": "antiferromagnetic", "kind_of_order_is_decided_in_this_method": true, "net_moment_μB_per_formula_unit": 0.0, "site_moments_μB": {"Co": [2.61, -2.61]}, "list_of_orders": [{"order": "the ground state's order (spins opposed in all of the Co–Co pairs at 3.27 Å and none at 5.24 Å)", "energy_meV_per_magnetic_atom": -3.7}, {"order": "spins opposed in half of the Co–Co pairs at 3.27 Å and 1/3 at 5.24 Å", "energy_meV_per_magnetic_atom": -3.1}, {"order": "spins opposed in none of the Co–Co pairs at 3.27 Å and 2/3 at 5.24 Å", "energy_meV_per_magnetic_atom": -2.5}, {"order": "spins opposed in 1/3 of the Co–Co pairs at 3.27 Å and 2/3 at 5.24 Å", "energy_meV_per_magnetic_atom": -2.4}, {"order": "parallel spins", "energy_meV_per_magnetic_atom": 0}]}, "structure": {"cell": {"a": 10.488, "c": 6.55}, "sites": [["Na", "2b", 0, 0, 0], ["Na", "4f", "1/3", "2/3", 0.0359], ["Na", "6h", 0.1419, 0.3157, 0.25], ["Co", "6g", 0.5, 0, 0], ["P", "6h", 0.37, 0.1908, 0.25], ["O", "6h", 0.2014, 0.1042, 0.25], ["O", "6h", 0.4344, 0.0853, 0.25], ["O", "12i", 0.142, 0.4283, 0.556], ["F", "6h", 0.1385, 0.6226, 0.25]], "relaxed_in": "r²SCAN+U (U = 2.3 eV on Co)", "starting_structure": "a measured one from the Crystallography Open Database"}, "ground_state": {"method": "r²SCAN+U", "program": "dft", "energy_above_hull_meV_per_atom": 0}, "notes_on_the_results": {"notes": ["By their coarse meshes of k-points, the list's energies can be several meV off.", "Spins are opposed in all of the Co–Co pairs at 3.27 Å. The spins form alternating (001) layers, 3.3 Å apart.", "This is the lowest state found from 12 collinear starts. The list's distances and energies, per Co, are from rougher runs with fewer k-points, on the structure relaxed from parallel spins. With the full k-points, and relaxed only where that promised a gain, this state lies 3.7 meV per Co below parallel spins. Relaxing this order promised next to no gain, so its structure is the one to which the parallel start relaxed. The list leaves out further states, from −2.4 up.", "The electrons with a U may settle in several states, and this is the lowest that a search found in this cell."]}}